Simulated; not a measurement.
{"property": "how strain changes a hop's barrier", "host": "zinc-blende ZnS", "formula": "ZnS", "defect": "Ni on a site of Zn paired with a vacancy of Zn", "symbol": "Ni_Zn–v_Zn", "method": "Plane-wave PAW DFT, in a supercell of 256 sites with one k-point away from Γ, Gaussian smearing of 0.01 eV and no symmetry, at 0 K and without vibrations, dispersion or spin–orbit coupling. The starts are the lowest form and the highest saddle of the lowest path for long-range travel that a search with elastic bands had found in r²SCAN, without strain and with an older build. That path keeps the vacancy within 5.3 Å of the guest. r²SCAN relaxed the atoms to 0.005 eV/Å without strain, and to 0.01 at each strain of the series. The saddle, to twice those forces, came from a minimum-mode search that tested its curvature and order once but not its ends, and was mostly followed by relaxations across that mode and our own Newton steps along it. HSE06 and PBEsol each moved the atoms again, without strain. Each method has its own lattice and elastic constants, and its cutoff's middle is 570 eV in r²SCAN, 390 eV in HSE06 and 390 eV in PBEsol. Each relaxed cell was searched for lower electronic states, with an open shell's net spin held. A strained one starts from the unstrained structure and magnetic order, so another form may come lower under strain. Dipoles come from the stress less the perfect supercell's, averaged over the defect's own symmetry. Charged formation energies have Kumagai and Oba's correction, with r²SCAN's static permittivity and its slope in the strain. Their dipoles take the band edge's own slope, in place of the program's estimated offset. A barrier is a plain difference of energies.", "known_error": "This kind missed its check against measurements. The main methods missed five measured migration volumes, all small, by 93% of their mean size on average. Only one was in a host with a gap, germanium, where r²SCAN has the right sign but over twice the size. No saddle's anisotropy was checked. A migration volume can depend on the supercell's size, mostly in oxides and Ge. In r²SCAN a larger supercell changed 13 of 77 migration volumes by over 10% and 0.5 Å³, with a median of 19% among those. Ten of them were among the 32 in oxides, and two among the five in Ge.", "definitions": "Strain and stress are positive in tension. The conventional cell's a lies along x and its b in the plane of x and y, and tensors are listed as xx, yy, zz, yz, xz and xy. The elastic dipole is minus the formation energy's slope in the strain, with the atoms' chemical potentials fixed. The relaxation volume is that energy's slope in the pressure, where 1 Å³ is 6.24 meV/GPa. It's the crystal's change of volume at a fixed number of sites. An atom's listed neighbours are only its nearest, and may leave out bonds that are over about a tenth longer. So these volumes and the series leave out the new site that a vacancy's atom may take elsewhere, which its formation volume and enthalpy would include. A charged defect's values depend on where its electrons go, and have the Fermi level tied to the valence band's top unless they name the conduction band. Where a strain splits either edge, dipoles and slopes take its mean. The barrier is the saddle's energy over the lowest form's, which needn't lie beside it, and leaves out the defect's formation. The migration dipole is the saddle's less the mean over the lowest form's orientations, and a positive migration volume means that pressure raises the barrier. Under biaxial strain the crystal is a film on the named plane with a free face, and under uniaxial stress a bar along the named direction with free sides, both by linear elasticity. Slopes are for the printed orientation under each equivalent plane or direction. The series takes at each sign the one that lowers the energy most, as if the defect could turn, and does so for the form and the saddle separately, so it gives the easiest copy of this hop, which needn't be enough for long-range travel. The barrier's slopes hold only while a strain splits the lowest form's orientations by less than kT.", "notes": ["Another saddle on the path lay within 0.15 eV of this one, and could become the highest under strain.", "This charge needn't be the stable one at a given Fermi level."], "host_crystal": {"space_group": "F-43m", "a_b_c_Å": {"r²SCAN": [5.39, 5.39, 5.39], "HSE06": [5.425, 5.425, 5.425], "PBEsol": [5.357, 5.357, 5.357]}, "volume_per_atom_Å3": {"r²SCAN": 19.58, "HSE06": 19.96, "PBEsol": 19.21}, "bulk_modulus_GPa": {"r²SCAN": 79, "HSE06": 75, "PBEsol": 79}, "elastic_constants_in_r²SCAN_GPa": {"C11": 107, "C12": 64, "C44": 50}, "band_gap_eV": {"r²SCAN": 2.71, "HSE06": 3.28, "PBEsol": 2.09}, "gap_under_pressure_meV_per_GPa": {"r²SCAN": 58.5, "HSE06": 63.2, "PBEsol": 54.6}}, "lowest_form": {"charge": -2, "net_spin_μB": 2, "structure_in_r²SCAN": {"point_group_within_0.04_Å": "1", "in_words": "One Ni has 4 S at 2.20 to 2.33 Å, and lies 0.17 Å from a site of Zn, which in the perfect crystal has 4 neighbours at a mean 2.33 Å. A site of Zn, which in the perfect crystal has 4 neighbours at a mean 2.33 Å, is empty, with 4 S at 2.25 to 2.32 Å from its middle. The largest moments, in μB, are 1.49 on Ni and 0.14 on S.", "nearest_atoms_Å": ["Ni 1.28 -1.32 -0.04", "S 0.09 0.03 -1.31", "S -2.57 2.62 -1.26", "S -2.56 0.02 1.34", "S 0.02 2.62 1.33", "S 2.72 -2.68 -1.25", "S 0.12 -2.72 1.41", "S 2.69 -0.08 1.33"]}, "Bader_charges_and_volumes_in_r²SCAN": "Ni +0.85 e and 13.2 Å³; the perfect host's S -0.97 e and 26.1 Å³; the perfect host's Zn +0.97 e and 13.1 Å³", "elastic_dipole_eV": {"r²SCAN": [-6.6, -5.4, -5.5, -1.5, 0.0, -0.2], "HSE06": [-4.6, -4.6, -4.3, -0.7, 0.7, -0.4], "PBEsol": [-8.7, -7.1, -7.5, -1.8, -0.7, 0.2]}, "relaxation_volume_Å3": {"r²SCAN": -11.9, "HSE06": -9.5, "PBEsol": -15.8}, "relaxation_volume_with_the_Fermi_level_at_the_conduction_band_Å3": {"r²SCAN": -30.6, "HSE06": -29.8, "PBEsol": -33.3}}, "saddle": {"charge": -2, "net_spin_μB": 2, "structure_in_r²SCAN": {"point_group_within_0.04_Å": "m", "in_words": "One Ni has 4 S at 2.18 to 2.31 Å, and lies on a site of Zn, which in the perfect crystal has 4 neighbours at a mean 2.33 Å. One Zn lies between the sites, with 1 S at 2.22 Å and 4 S at 2.63 to 2.67 Å. A site of Zn, which in the perfect crystal has 4 neighbours at a mean 2.33 Å, is empty, with 3 S at 2.23 to 2.26 Å and 1 S at 2.52 Å from its middle. A second has the same distances. The host's other largest moves are S by 0.31 Å. The largest moments, in μB, are 1.46 on Ni and 0.16 on S.", "nearest_atoms_Å": ["Zn -1.09 0.32 -0.32", "Ni 2.13 -1.01 1.01", "S 1.13 0.36 -0.36", "S 0.78 -2.28 -2.98", "S 0.78 2.98 2.28", "S -1.85 0.37 -2.87", "S -1.85 2.87 -0.37", "S -1.85 -2.19 -0.31", "S -1.85 0.31 2.19", "S 0.88 -2.38 2.38", "S 3.51 -2.32 -0.30", "S 3.51 0.30 2.32"]}, "Bader_charges_and_volumes_in_r²SCAN": "Ni +0.84 e and 13.0 Å³; Zn +1.03 e and 12.7 Å³", "elastic_dipole_eV": {"r²SCAN": [-4.5, -8.5, -8.5, -2.9, -0.5, 0.5], "HSE06": [-2.5, -7.2, -7.2, -2.5, -0.7, 0.7], "PBEsol": [-6.7, -10.7, -10.7, -2.7, -1.0, 1.0]}, "relaxation_volume_Å3": {"r²SCAN": -14.6, "HSE06": -12.0, "PBEsol": -19.0}, "relaxation_volume_with_the_Fermi_level_at_the_conduction_band_Å3": {"r²SCAN": -33.4, "HSE06": -32.2, "PBEsol": -36.5}}, "hop": {"largest_moves_between_its_ends": "Zn by (0.0, 2.6, 2.6) Å", "barrier_eV": {"r²SCAN": 1.2, "HSE06": 1.22, "PBEsol": 1.09}, "migration_dipole_eV": {"r²SCAN": [1.3, -2.7, -2.7, -2.9, -0.5, 0.5], "HSE06": [2.0, -2.7, -2.7, -2.5, -0.7, 0.7], "PBEsol": [1.1, -2.9, -2.9, -2.7, -1.0, 1.0]}, "migration_volume_Å3": {"r²SCAN": -2.7, "HSE06": -2.4, "PBEsol": -3.2}, "slopes_of_the_barrier": {"meV_per_%_of_biaxial_strain": {"(0 0 1), (0 1 0)": {"r²SCAN": -19, "HSE06": -24, "PBEsol": -17}, "(1 0 0)": {"r²SCAN": 70, "HSE06": 77, "PBEsol": 70}}, "meV_per_%_of_strain_under_uniaxial_stress": {"[1 1 0], [1 0 -1]": {"r²SCAN": -15, "HSE06": -19, "PBEsol": -18}, "[1 -1 0], [1 0 1]": {"r²SCAN": -4, "HSE06": -5, "PBEsol": 1}, "[0 1 1]": {"r²SCAN": 64, "HSE06": 64, "PBEsol": 62}, "[0 1 -1]": {"r²SCAN": 8, "HSE06": 14, "PBEsol": 10}}}, "classical_rates_with_an_assumed_prefactor_of_1e13_per_s": {"at_400_°C": {"log10_of_hops_per_s": {"r²SCAN": 4.0, "HSE06": 3.9, "PBEsol": 4.9}, "factor_at_1_GPa_of_pressure": {"r²SCAN": 1.3, "HSE06": 1.3, "PBEsol": 1.4}, "range_of_the_methods_in_decades": 1.0}}}, "agreement_of_the_methods": "Each of the defect's volumes and slopes has 3 methods. Of the 10 that aren't close to zero, they agree on every sign, and their range is a median 24% of the largest size.", "series_in_r²SCAN": {"hydrostatic_pressure": {"volume_change_%": [-1.5, 0.0, 1.5], "pressure_GPa": [1.22, 0.0, -1.14], "lowest_form": {"mean_distance_from_Ni_to_its_4_nearest_S_Å": [2.282, 2.293, 2.304], "mean_distance_from_an_empty_site_of_Zn_to_its_neighbours_Å": [2.222, 2.264, 2.305]}, "saddle": {"mean_distance_from_Ni_to_its_4_nearest_S_Å": [2.263, 2.275, 2.288], "mean_distance_from_an_empty_site_of_Zn_to_its_neighbours_less_any_that_has_left_its_site_Å": [2.289, 2.316, 2.342]}, "barrier_eV": [1.178, 1.198, 1.218]}, "biaxial_strain_on_(0 0 1)_unless_another_is_named": {"strain_%": [-2.0, -1.0, 0.0, 1.0, 2.0], "stress_GPa": [-2.03, -0.98, 0.0, 0.92, 1.78], "volume_change_per_unit_strain": 0.8, "lowest_form": {"plane": ["(0 1 0)", "(0 1 0)", null, "(1 0 0)", "(1 0 0)"], "mean_distance_from_Ni_to_its_4_nearest_S_Å": [2.278, 2.285, 2.293, 2.298, 2.304], "mean_distance_from_an_empty_site_of_Zn_to_its_neighbours_Å": [2.224, 2.243, 2.264, 2.289, 2.313]}, "saddle": {"plane": ["(1 0 0)", "(1 0 0)", null, "(0 0 1)", "(0 0 1)"], "mean_distance_from_Ni_to_its_4_nearest_S_Å": [2.261, 2.268, 2.275, 2.281, 2.287], "mean_distance_from_an_empty_site_of_Zn_to_its_neighbours_less_any_that_has_left_its_site_Å": [2.291, 2.304, 2.316, 2.332, 2.35]}, "barrier_eV": [1.05, 1.13, 1.198, 1.185, 1.144]}, "uniaxial_stress_along_[1 1 0]_unless_another_is_named": {"strain_%": [-1.0, 0.0, 1.0], "stress_GPa": [-0.99, 0.0, 0.96], "volume_change_per_unit_strain": 0.41, "lowest_form": {"direction": ["[1 1 0]", null, "[0 1 -1]"], "mean_distance_from_Ni_to_its_4_nearest_S_Å": [2.291, 2.293, 2.295], "mean_distance_from_an_empty_site_of_Zn_to_its_neighbours_Å": [2.249, 2.264, 2.278]}, "saddle": {"direction": ["[0 1 1]", null, "[1 1 0]"], "mean_distance_from_Ni_to_its_4_nearest_S_Å": [2.272, 2.275, 2.278], "mean_distance_from_an_empty_site_of_Zn_to_its_neighbours_less_any_that_has_left_its_site_Å": [2.308, 2.316, 2.325]}, "barrier_eV": [1.141, 1.198, 1.2]}}, "run_times": ["r²SCAN relaxation and search for lower states of the perfect supercell, in the DFT code (256 atoms): 295 s on 32 vCPUs (AMD EPYC).", "r²SCAN relaxation and search for lower states, in the DFT code (255 atoms): 1,324 s on 32 vCPUs (AMD EPYC 9755).", "r²SCAN relaxations and searches for lower states under strain of the perfect supercell, in the DFT code, 7 runs (256 atoms): 405 to 1,006 s each on 32 vCPUs (AMD EPYC, Intel Xeon).", "r²SCAN relaxations and searches for lower states under strain, in the DFT code (255 atoms): 7,281 s on 32 vCPUs (Intel Xeon 6975P-C).", "r²SCAN saddle search and search for lower states, in the DFT code (255 atoms): 8,006 s on 32 vCPUs (AMD EPYC 9755).", "r²SCAN saddle searches and searches for lower states under strain, in the DFT code (255 atoms): 12,303 s on 32 vCPUs (AMD EPYC 9755).", "HSE06 relaxation and search for lower states of the perfect supercell, in the DFT code (256 atoms): 50 s on one H200.", "HSE06 relaxation and search for lower states, in the DFT code (255 atoms): 187 s on one H100.", "HSE06 saddle search and search for lower states, in the DFT code (255 atoms): 146 s on one H100.", "PBEsol relaxation and search for lower states of the perfect supercell, in the DFT code (256 atoms): 278 s on 16 vCPUs (Intel Xeon).", "PBEsol relaxation and search for lower states, in the DFT code (255 atoms): 1,046 s on 16 vCPUs (AMD EPYC 9755).", "PBEsol saddle search and search for lower states, in the DFT code (255 atoms): 794 s on 16 vCPUs (Intel Xeon 6975P-C)."]}